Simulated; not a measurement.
{"formula": "KDyMgBr6", "space_group": "P-31c", "property": "band gap", "method": {"name": "HSE06, without phonons or spin–orbit coupling", "program": "our DFT code"}, "notes": ["Real 4f levels can lie within the gap, and absorb light below it.", "The remaining notes are on the crystal's structure and ground state.", "Dy is calculated as trivalent, with its 4f electrons held in the core, so their moment and levels are left out. Its PAW file is pslibrary's, regenerated with an added f projector that was set by agreement with VASP."], "values": {"band_gap_eV": 5.58, "gap_type": "indirect, but nearly direct", "valence_top_at": "M", "conduction_bottom_at": "Γ", "least_direct_gap_eV": 5.61, "least_direct_gap_at": "Γ"}, "structure": {"cell": {"a": 7.058, "c": 13.838}, "sites": [["K", "2b", 0, 0, 0], ["Dy", "2c", "1/3", "2/3", 0.25], ["Mg", "2d", "2/3", "1/3", 0.25], ["Br", "12i", 0.0119, 0.3756, 0.6363]], "relaxed_in": "r²SCAN+rVV10", "starting_structure": "a calculated one from the Alexandria database"}, "ground_state": {"method": "r²SCAN+rVV10", "program": "our DFT code", "energy_above_hull_meV_per_atom": 23, "band_gap_eV": 4.87, "magnetic_order_without_4f_moments": "none"}, "notes_on_the_results": {"on_the_method": {"known_error": "In our tests on ten ionic halides to which it gave 4 to 6 eV, HSE06 was 1.1 to 2.6 eV narrower than the measured band gap."}}, "run_times": {"this_property": ["Our DFT code, HSE06 single point with band energies (18 atoms, 12 k-points, bands at 4 k-points): 2.9 min on 16 vCPUs (Intel Xeon)."]}}